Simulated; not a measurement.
{"formula": "BN", "space_group": "F-43m", "property": "relaxed structure and ground state", "method": {"name": "r²SCAN", "program": "dft", "in_general": "The crystal is relaxed with density functional theory in a plane-wave PAW code, using r²SCAN, a meta-GGA functional, with spin. DFT starts from a learned potential's guess (PET-MAD or PET-OMat) where that lies near the starting structure, and from the starting structure too where the guess goes far. A few collinear magnetic orders are tried wherever a moment survives, and the relaxation keeps the starting symmetry unless such an order lowers it. All this is at 0 K, for perfectly ordered crystals, without zero-point energy, spin–orbit coupling, a Hubbard U or long-range dispersion forces."}, "values": {"volume_Å3_per_atom": 5.88, "density_g_per_cm3": 3.5, "formation_energy_eV_per_atom": -1.32, "cohesive_energy_eV_per_atom": 6.81, "band_gap_eV": 5.0, "least_direct_gap_eV": 9.59, "magnetic_order": "none"}, "structure": {"cell": {"a": 3.61}, "sites": [["B", "4a", 0, 0, 0], ["N", "4c", 0.25, 0.25, 0.25]], "relaxed_in": "r²SCAN", "starting_structure": "a measured one from the Crystallography Open Database", "before_relaxation": {"space_group": "F-43m", "cell": {"a": 3.615}, "sites": [["B", "4a", 0, 0, 0], ["N", "4c", 0.25, 0.25, 0.25]]}}, "measured": ["Measured at an unlisted temperature: a = 3.615 Å (Wyckoff, Crystal Structures, volume 1, 1963; COD 9008834). That crystal was made under high pressure. The relaxed volume is 0.4% smaller."], "notes_on_the_results": {"notes": ["Relaxed BN: space group F-43m, 2 atoms in the primitive cell, 5.88 Å³ per atom, 3.50 g/cm³", "Neighbours: B has 4 N at 1.56 Å. N has 4 B at 1.56 Å.", "Formation energy: −1.320 eV per atom, from α-rhombohedral B (space group R-3m) and N₂ molecules.", "Magnetism: no moments survive from a start with parallel spins.", "Band gap (r²SCAN): 5.00 eV, indirect, from Γ to X. The least direct gap is 9.59 eV, at Γ."]}, "run_times": {"this_calculation": ["r²SCAN single point, 2 runs (2 atoms): 2 s (15×15×15 k-mesh) and 3 s (9×9×9 k-mesh, spin-polarised) on 4 vCPUs (Intel Xeon).", "r²SCAN relaxation (2 atoms, 9×9×9 k-mesh, 4 steps): 2 s on 4 vCPUs (Intel Xeon).", "r²SCAN single point with band energies, 2 runs (2 atoms, 9×9×9 k-mesh): 1 s (bands at 146 k-points) and 2 s (bands at 5 k-points) on 4 vCPUs (Intel Xeon).", "Together these used 40 vCPU-seconds."]}}